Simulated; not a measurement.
{"formula": "NbSe2", "space_group": "P-6m2", "property": "band gap", "method": {"name": "HSE06, without phonons or spin–orbit coupling", "program": "dft", "known_error": "In our tests HSE06 left no gap in two magnets that are measured to have one of about 1 eV or more."}, "notes": ["The calculation keeps the crystal's symmetry, so it could miss a gap that needs orbitals or charges to order, or atoms to pair.", "Spin–orbit coupling, which is left out, can open a gap in a partly filled 4d or 5d shell.", "An atomic sphere holds only a third to three quarters of a 4d or 5d ion's spin.", "The remaining notes are on the crystal's structure and ground state.", "r²SCAN+rVV10 can give a metal moments that are too large, or that the real one lacks, and can choose the wrong order."], "caution": "Some of these results are doubtful; see the notes after them.", "structure": {"cell": {"a": 3.481, "c": 25.451}, "sites": [["Nb", "1a", 0, 0, 0], ["Nb", "1d", "1/3", "2/3", 0.5], ["Nb", "2g", 0, 0, 0.2474], ["Se", "2g", 0, 0, 0.4346], ["Se", "2h", "1/3", "2/3", 0.1827], ["Se", "2i", "2/3", "1/3", 0.0653], ["Se", "2i", "2/3", "1/3", 0.3123]], "relaxed_in": "r²SCAN+rVV10", "starting_structure": "a calculated one from the Materials Project"}, "values": {"band_gap_eV": 0.0, "sizes_of_the_largest_moments_within_atomic_spheres_μB": {"Nb": 0.59}}, "measured": ["Measured: band gap 0 eV (a metal, no gap)."], "ground_state": {"method": "r²SCAN+rVV10", "program": "dft", "energy_above_hull_meV_per_atom": 24, "band_gap_eV": 0.0, "magnetic_order": "ferromagnetic", "kind_of_order_is_decided_in_this_method": false}, "notes_on_the_results": {"notes": ["Neither spin has a gap at the Fermi level in HSE06.", "HSE06's run for the gap ends with other moments than the ground state's: the moment on one Nb goes from 0.08 to 0.46 μB and some moments are opposed to the others.", "The remaining notes are on the crystal's structure and ground state.", "The crystal lies 24 meV per atom above another structure of this formula, a measured one (COD 1539310) in space group P6_3/mmc.", "The magnetic order is undecided, since the lowest states are too close to rank with confidence."]}, "run_times": {"this_property": ["HSE06 single point with band energies (12 atoms, 128 k-points, bands at 5 k-points, spin-polarised): 6.6 min on 16 vCPUs (AMD EPYC).", "HSE06 single point with band energies (12 atoms, 128 k-points, bands at 5 k-points, spin-polarised): 6.0 min on 32 vCPUs (AMD EPYC).", "PBEsol+U single point, 4 runs (12 atoms, 25 k-points, spin-polarised): 11 to 23 s each on 4 vCPUs (AMD EPYC), summing to 64 s.", "PBEsol+U search for the lowest filling of the orbitals (12 atoms, 25 k-points, spin-polarised, light settings): 43 s on 4 vCPUs (AMD EPYC).", "Together these used 5.1 vCPU-hours."]}}